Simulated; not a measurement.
{"formula": "KAgYCl6", "space_group": "C2", "property": "relaxed structure and formation energy", "method": {"name": "r²SCAN+rVV10", "program": "dft"}, "notes": ["The hull is built from a list of measured and predicted phases of these elements, in the same method. Most of those were relaxed by a learned potential and then loosely by DFT, which in a few left the potential's cell as it was.", "In our tests the cohesive energies of 22 transition metals missed by 0.4 eV per atom on average, and a compound carries its elements' errors in proportion.", "A label such as Cl1 counts that element's sites, in the structure's order.", "The formation energy is relative to bcc K, fcc Ag, hcp Y (ferromagnetic in r²SCAN+rVV10, unlike the real metal; the moments lower that metal by about 40 meV per Y atom) and Cl₂ molecules.", "Our list of phases has no other structure of this formula, so none was compared.", "Its gap is called direct or indirect in the zone of the magnetic cell, which is twice as large as the crystal's primitive cell and folds its bands.", "Without a U, the gap in r²SCAN+rVV10 of a compound with moments on an open d shell can be several times too narrow.", "r²SCAN+rVV10 can choose the wrong magnetic order, or give one to a crystal that really has none."], "caution": "Some of these results are doubtful; see the notes after them.", "structure": {"cell": {"a": 7.057, "b": 11.213, "c": 6.675, "beta": 94.27}, "sites": [["K", "2a", 0, 0, 0], ["Ag", "2b", 0, 0.3204, 0.5], ["Y", "2b", 0, 0.6658, 0.5], ["Cl", "4c", 0.1253, 0.48, 0.7282], ["Cl", "4c", 0.1796, 0.803, 0.7558], ["Cl", "4c", 0.1846, 0.1671, 0.7002]], "relaxed_in": "r²SCAN+rVV10", "before_relaxation": {"source": "a calculated one from the Alexandria database", "space_group": "C2", "cell": {"a": 7.203, "b": 11.44, "c": 7.011, "beta": 93.87}, "sites": [["K", "2a", 0, 0, 0], ["Ag", "2b", 0, 0.3239, 0.5], ["Y", "2b", 0, 0.6692, 0.5], ["Cl", "4c", 0.1234, 0.484, 0.7166], ["Cl", "4c", 0.1699, 0.8036, 0.7483], ["Cl", "4c", 0.1844, 0.1717, 0.69]]}}, "values": {"formation_energy_eV_per_atom": -1.887, "energy_above_hull_meV_per_atom": 51, "cohesive_energy_eV_per_atom": 3.7, "band_gap_eV": 0.65, "gap_is_direct": false, "least_direct_gap_eV": 0.75, "density_g_per_cm3": 2.83, "volume_Å3_per_atom": 29.26, "magnetic_order": "antiferromagnetic", "kind_of_order_is_decided_in_this_method": false, "net_moment_μB_per_formula_unit": 0.0, "dimensions_of_bonding": 3, "is_polar": true, "nearest_neighbours_Å": {"Ag–Cl": 2.47, "Y–Cl": 2.56, "K–Cl": 3.07}, "neighbours": {"K": "6 Cl (2 at 3.07 and 4 at 3.10 Å) [KCl₆ octahedron, angles 83 to 106°]", "Ag": "6 Cl (2 at 2.47, 2 at 2.49 and 2 at 2.94 Å) [AgCl₆ octahedron, uneven bonds, angles 83 to 99°]", "Y": "6 Cl (2 at 2.56, 2 at 2.68 and 2 at 2.69 Å) [YCl₆ octahedron, angles 79 to 106°]", "Cl1": "1 Ag at 2.47 Å, 1 Y at 2.69 Å and 1 K at 3.10 Å", "Cl2": "1 Y at 2.56 Å, 1 Ag at 2.94 Å and 1 K at 3.07 Å", "Cl3": "1 Ag at 2.49 Å, 1 Y at 2.68 Å and 1 K at 3.10 Å"}, "shortest_distances_of_other_pairs_Å": {"Ag–Y": 3.87}, "lowest_mixture_of_other_formulas": [{"formula": "KY2Cl7", "space_group": "P2_1/c", "share_of_atoms": 0.556, "formation_energy_eV_per_atom": -2.654, "structure_is_from": "the Materials Project"}, {"formula": "KAgCl3", "space_group": "R-3c", "share_of_atoms": 0.278, "formation_energy_eV_per_atom": -1.323, "structure_is_from": "the Materials Project"}, {"formula": "Ag3Cl5", "space_group": "C2/m", "share_of_atoms": 0.148, "formation_energy_eV_per_atom": -0.621, "structure_is_by_analogy": true}, {"formula": "Cl2", "space_group": "Cmce", "share_of_atoms": 0.018, "formation_energy_eV_per_atom": -0.207, "structure_is_from": "the Materials Project"}], "energy_above_that_mixture_meV_per_atom": 51}, "notes_on_the_results": {"notes": ["DFT reaches this structure both by itself and after a learned potential has taken the relaxation's first steps. No distortion of lower symmetry was looked for, except any that an order of spins or orbitals brings, so the crystal may be unstable against one.", "The lowest orders that were compared lie within 1 meV per magnetic atom of each other, so in this method the crystal would order only below about 10 K, if at all, unless other pairs of spins couple more strongly.", "Through its 6 Cl, Ag shares edges with 3 Y. Through its 6 Cl, Y shares edges with 3 Ag. That count leaves out K.", "The magnetic order is undecided, since the lowest states are too close to rank with confidence.", "The gap depends on the order: in r²SCAN+rVV10 and on the same k-points, another state, with a net moment of 1.0 μB per formula unit, has a gap that is 0.08 eV narrower."], "on_the_method": {"known_error": "On compounds with a large volume per atom in our tests, it missed measured formation enthalpies by 0.06 eV per atom and volumes by 1.7% on average. Its competing phases and elements may have used any of our builds. Put on one zero, their energies agreed within 0.13 meV per atom in nine of ten, but about one magnetic run in fifty ended in another state."}}, "run_times": {"relaxation_and_ground_state": ["The learned potential PET-MAD, first guess at the structure, which DFT may not use (9 atoms): 11 s on 4 vCPUs (AMD EPYC).", "r²SCAN+rVV10 single point, 4 runs (9 atoms): from 14 s (72 k-points, light settings) to 35 s (72 k-points, spin-polarised, light settings) on 4 vCPUs (Intel Xeon), summing to 81 s.", "r²SCAN+rVV10 single point, 14 runs (spin-polarised): from 11 s (9 atoms, 96 k-points, light settings) to 36 s (18 atoms, 48 k-points, light settings) on 16 vCPUs (Intel Xeon), summing to 4.8 min.", "r²SCAN+rVV10 relaxation, 2 runs (9 atoms, spin-polarised): 20 s (32 k-points, 7 steps) and 31 s (72 k-points, 9 steps) on 16 vCPUs (Intel Xeon).", "r²SCAN+rVV10 single point with band energies, 2 runs (18 atoms, 96 k-points, spin-polarised): 51 s (bands at 49 k-points) and 89 s (bands at 93 k-points) on 16 vCPUs (Intel Xeon).", "Together these used 2.2 vCPU-hours."]}}